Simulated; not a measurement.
{"formula": "CrCl2", "space_group": "P2_1/c", "property": "magnetic ground state among collinear orders", "method": {"name": "r²SCAN+U (U = 1 eV on Cr)", "program": "dft", "known_error": "On oxides and halides with a U in our tests, it told rightly whether a magnet has a net moment or is an antiferromagnet in 158 of 184, missed measured ordered moments by 0.3 μB on average, and gave an order to 10 of 11 that really have none. Its competing phases and elements may have used any of our builds. Put on one zero, their energies agreed within 0.13 meV per atom in nine of ten, but about one magnetic run in fifty ended in another state."}, "notes": ["The moments are spins alone, and a site's is that within a sphere whose radius is about 0.4 of its atom's shortest bond.", "In our tests on five chlorides and bromides, the gap in r²SCAN with a U was up to 1.5 eV too narrow.", "With a U, an order of the d orbitals can distort a crystal far more than it really does."], "caution": "Some of these results are doubtful; see the notes after them.", "structure": {"cell": {"a": 3.472, "b": 6.046, "c": 7.521, "beta": 116.86}, "sites": [["Cr", "2a", 0, 0, 0], ["Cl", "4e", 0.3632, 0.2235, 0.8607]], "relaxed_in": "r²SCAN+U (U = 1 eV on Cr)", "starting_structure": "a calculated one from the Open Quantum Materials Database"}, "values": {"magnetic_order": "antiferromagnetic", "kind_of_order_is_decided_in_this_method": true, "net_moment_μB_per_formula_unit": 0.0, "site_moments_μB": {"Cr": [3.44, -3.44]}, "list_of_orders": [{"order": "parallel spins", "energy_meV_per_magnetic_atom": 0}, {"order": "spins opposed in half of the Cr–Cr pairs at 3.51 Å, 1/4 at 4.87 Å and none at 6.43 Å", "energy_meV_per_magnetic_atom": 0.8}, {"order": "spins opposed in half of the Cr–Cr pairs at 3.51 Å, 1/4 at 4.87 Å and 1/4 at 6.43 Å", "energy_meV_per_magnetic_atom": 0.9}, {"order": "spins opposed in all of the Cr–Cr pairs at 3.51 Å, half at 4.87 Å and all at 6.43 Å", "energy_meV_per_magnetic_atom": 2.0}, {"order": "the ground state's order (spins opposed in all of the Cr–Cr pairs at 3.51 Å, half at 4.87 Å and half at 6.43 Å)", "energy_meV_per_magnetic_atom": 2.5}]}, "measured": ["The measured magnetic order is antiferromagnetic, at 4.2 K, by neutron diffraction, on a powder, for the crystal whose published structure has space group Pnnm (Cable et al., Physical Review, 1960).", "A real order can be non-collinear, or repeat over a longer distance than any of the few arrangements that are calculated."], "ground_state": {"method": "r²SCAN+U", "program": "dft", "energy_above_hull_meV_per_atom": 0}, "notes_on_the_results": {"notes": ["By their coarse meshes of k-points, the list's energies can be several meV off.", "The crystal's relaxation began in space group P4_2/mnm with 6 atoms in the primitive cell, and didn't keep that symmetry.", "The lowest calculated mixture of competing phases rests on the fitted energy of Cr, with which that metal's compounds are usually off by 0.1 eV for each of its atoms, and seldom by over 0.3. Alloys and other metal-rich compounds of Cr are left out in r²SCAN+U, and one of them might lower the mixture.", "Spins are opposed in all of the Cr–Cr pairs at 3.47 Å and in all at 4.82 Å. The spins form alternating (1 0 −2) layers, 3.1 Å apart. In the usual tetragonal axes of the undistorted crystal, they are (101) layers.", "This is the lowest state found from ten collinear starts. The list's distances and energies, per Cr, are from rougher runs with fewer k-points, on the structure to which parallel spins first relaxed. With the two compared states relaxed and with the full k-points, this state lies 2.7 meV per Cr below parallel spins. The list leaves out further states, from +2.4 up.", "Parallel spins gain 9.2 meV per Cr by a distortion that changes the crystal's symmetry, to which an opposed order led, and the comparison allows for that.", "The electrons with a U may settle in several states, and this is the lowest that a search found in this cell. The orbitals with a U have less symmetry than the starting structure, and the atoms were free to follow."]}}